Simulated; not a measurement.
{"formula": "Cu2ZnGeTe4", "space_group": "I-42m", "property": "Seebeck coefficient against doping and temperature", "of": {"carriers": "holes"}, "method": {"name": "Boltzmann equation at a constant relaxation time, on HSE06's bands with spin–orbit coupling, as our own script fitted them to its levels and r²SCAN's", "program": "The DFT code and BoltzTraP2 26.3.1", "known_error": "In our tests on five undoped semimetals at 300 K, it had the wrong sign in two, and missed the measured coefficients by 8 to 79 μV/K, while it gave another, Fe₂VAl, a false gap of about 1 eV. In later tests with the DFT code on ScAs and WSi₂, whose bands overlap by over 1 eV, it had the right signs, and missed their small coefficients by up to 7 μV/K. Our only test on a doped crystal whose bands overlap by over 0.1 eV in r²SCAN was Cu₃SbSe₄, which is really a semiconductor, and there it missed measured coefficients by up to 370 μV/K."}, "notes": ["BoltzTraP2 interpolated the bands from 156 k-points that symmetry leaves distinct, and misses further points near the edges by about 5 meV.", "The undoped values hang on the gap, and the coefficient above all on the assumption that electrons and holes have the same relaxation time.", "Each mass is that of one parabolic band with as many holes and the same conductivity or Seebeck coefficient. Those are of the holes alone, and count the undoped crystal's own among them.", "The values without an axis are for grains of all orientations side by side.", "While one sign of carrier conducts, the coefficient depends on how the relaxation time changes with energy, and not on its length. The second set of values has scattering in proportion to the density of states, which in doped crystals missed measurements by more, nearly always falling short, and sometimes had the wrong sign.", "Doping only moves the Fermi level in the static crystal's bands, which is crude at 10²¹ per cm³. Phonon drag and polarons are left out, and whether the crystal can be so doped or so heated isn't calculated.", "The remaining notes are on the crystal's structure and ground state.", "r²SCAN+rVV10 puts Cu's and Ag's filled d levels too high, so such a compound's gap is typically 0.6 to 1.1 eV too narrow, and can close."], "caution": "Some of these results are doubtful; see the notes after them.", "structure": {"cell": {"a": 5.994, "c": 11.917}, "sites": [["Cu", "4d", 0, 0.5, 0.25], ["Zn", "2a", 0, 0, 0], ["Ge", "2b", 0, 0, 0.5], ["Te", "8i", 0.2487, 0.2487, 0.3674]], "relaxed_in": "r²SCAN+rVV10", "starting_structure": "a calculated one from the Materials Project"}, "values": {"net_doping_per_cm3": [1e+18, 1e+19, 1e+20, 1e+21], "seebeck_coefficient_microvolt_per_K": {"300 K": [380, 212, 80, 27], "600 K": [-10, 240, 146, 54], "900 K": [-35, 73, 189, 80]}, "seebeck_coefficient_with_scattering_by_density_of_states_microvolt_per_K": {"300 K": [314, 154, 42, 6], "600 K": [-104, 136, 85, 13], "900 K": [-97, -34, 108, 22]}, "seebeck_coefficient_by_axis_microvolt_per_K": {"a": {"300 K": [376, 210, 80, 29], "600 K": [-31, 233, 146, 57], "900 K": [-56, 53, 190, 84]}, "c": {"300 K": [386, 215, 81, 24], "600 K": [34, 253, 144, 48], "900 K": [14, 114, 187, 73]}}, "conductivity_over_relaxation_time_1e18_per_ohm_m_s": {"300 K": [0.079, 0.76, 6.6, 51], "600 K": [0.46, 0.79, 6.4, 50], "900 K": [1.7, 1.7, 6.2, 49]}, "conductivity_over_relaxation_time_by_axis_1e18_per_ohm_m_s": {"a": {"300 K": [0.078, 0.74, 6.4, 52], "600 K": [0.47, 0.78, 6.1, 51], "900 K": [1.7, 1.7, 6.0, 50]}, "c": {"300 K": [0.082, 0.79, 7.1, 50], "600 K": [0.44, 0.83, 6.8, 49], "900 K": [1.5, 1.6, 6.5, 48]}}, "undoped_seebeck_coefficient_microvolt_per_K": {"300 K": -104, "600 K": -69, "900 K": -47}, "undoped_seebeck_coefficient_with_scattering_by_density_of_states_microvolt_per_K": {"300 K": -201, "600 K": -140, "900 K": -103}, "undoped_seebeck_coefficient_by_axis_microvolt_per_K": {"a": {"300 K": -121, "600 K": -88, "900 K": -68}, "c": {"300 K": -68, "600 K": -25, "900 K": 2}}, "undoped_conductivity_over_relaxation_time_1e18_per_ohm_m_s": {"300 K": 0.022, "600 K": 0.47, "900 K": 1.7}, "undoped_conductivity_over_relaxation_time_by_axis_1e18_per_ohm_m_s": {"a": {"300 K": 0.022, "600 K": 0.48, "900 K": 1.7}, "c": {"300 K": 0.021, "600 K": 0.44, "900 K": 1.5}}, "undoped_carriers_of_each_sign_per_cm3": {"300 K": 1.1e+17, "600 K": 2.6e+18, "900 K": 1e+19}, "fermi_level_below_the_valence_band_top_eV": {"300 K": [-0.06, 0.01, 0.14, 0.48], "600 K": [-0.11, -0.05, 0.11, 0.47], "900 K": [-0.13, -0.09, 0.08, 0.45]}, "conductivity_mass_in_electron_masses": {"300 K": [0.37, 0.37, 0.43, 0.55], "600 K": [0.41, 0.41, 0.44, 0.56], "900 K": [0.44, 0.45, 0.47, 0.57]}, "seebeck_mass_in_electron_masses": {"300 K": [0.49, 0.49, 0.6, 0.9], "600 K": [0.56, 0.57, 0.63, 0.91], "900 K": [0.64, 0.64, 0.68, 0.93]}, "highest_power_factor_over_relaxation_time_1e10_W_per_m_K2_s": {"300 K": 4.3, "600 K": 15, "900 K": 32}, "doping_at_that_power_factor_per_cm3": {"300 K": 7e+19, "600 K": 7e+20, "900 K": 1e+21}, "seebeck_coefficient_at_that_power_factor_microvolt_per_K": {"300 K": 97, "600 K": 63, "900 K": 80}, "with_a_coefficient_of_at_least_100_microvolt_per_K": {"highest_power_factor_over_relaxation_time_1e10_W_per_m_K2_s": {"300 K": 4.3, "600 K": 14, "900 K": 31}, "doping_at_that_power_factor_per_cm3": {"300 K": 6e+19, "600 K": 2e+20, "900 K": 6e+20}, "seebeck_coefficient_at_that_power_factor_microvolt_per_K": {"300 K": 100, "600 K": 102, "900 K": 102}}, "gap_of_these_bands_eV": 0.22}, "ground_state": {"method": "r²SCAN+rVV10", "program": "dft", "energy_above_hull_meV_per_atom": 14, "magnetic_order": "none"}, "notes_on_the_results": {"notes": ["The bands are r²SCAN's, corrected by a fit to HSE06's own levels at 47 k-points. Near the edges the fit misses a point that is left out of it by about 15 meV, on average.", "The bands have a gap of 0.22 eV, against an overlap of 0.24 eV in r²SCAN with spin–orbit coupling. HSE06 was made self-consistent on a thin k-mesh, which can widen a narrow gap by about 0.05 eV.", "Within 0.3 eV of their top, the valence bands have maxima at Γ (one valley, shared by 2 bands).", "If the real crystal has a gap, even HSE06 may leave it too narrow or closed, since the structure was relaxed without one, which can move the bonds that set it.", "The undoped crystal's own electrons and holes change the coefficient by 10 μV/K or more up to 10¹⁸ per cm³ at 300 K, up to 10¹⁹ at 600 K and up to 10¹⁹ at 900 K, and the second set's often at heavier doping and lower temperature too. Those values, of which some even have their sign reversed, hang on the gap, and on giving electrons and holes the same relaxation time.", "The highest power factor is sought among the dopings of 10¹⁷ to 10²¹ per cm³ that give the coefficient the carriers' own sign, and leave the Fermi level within 0.5 eV of the gap. At 900 K it is still rising at one of those limits. At 300, 600 and 900 K its coefficient is under 100 μV/K in size, so the carriers' own conduction of heat would leave a poor thermoelectric."]}, "run_times": {"this_property": ["r²SCAN single point, 2 runs (8 atoms): 7 s (75 k-points) and 25 s (432 k-points) on 4 vCPUs (AMD EPYC).", "r²SCAN single point with band energies, 2 runs (8 atoms, 200 k-points): 15 s (bands at 14 k-points) and 37 s (bands at 112 k-points) on 4 vCPUs (AMD EPYC).", "r²SCAN single point with band energies (8 atoms, 200 k-points, bands at 301 k-points): 18 s on 16 vCPUs (AMD EPYC).", "r²SCAN+SOC single point with band energies, 7 runs (8 atoms, 245 k-points): from 17 s (bands at 5 k-points) to 90 s (bands at 103 k-points) on 16 vCPUs, summing to 4.7 min.", "Gaussian-process model of a hybrid's correction to the bands, 4 runs: 1 to 2 s each on 4 vCPUs (AMD EPYC), summing to 6 s.", "HSE06+SOC single point with band energies, 3 runs (8 atoms, 16 k-points, light settings): from 3.1 min to 3.7 min (both of those: bands at 12 k-points) on 16 vCPUs (AMD EPYC), summing to 11 min.", "BoltzTraP2, band interpolation and Boltzmann transport (8 atoms, 8 bands, 156 irreducible k-points): 7 s on 4 vCPUs (AMD EPYC).", "BoltzTraP2, band interpolation and search for valleys (8 atoms, 8 bands, 156 irreducible k-points): 7 s on 4 vCPUs (AMD EPYC).", "Together these used 4.3 vCPU-hours."]}}